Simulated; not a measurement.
{"formula": "Cs6Cl5F", "space_group": "C2/m", "property": "Bader charges", "method": {"name": "r²SCAN+rVV10, with Bader's analysis of the density", "program": "our DFT code", "known_error": "In our tests on over 100 crystals, our DFT code's and VASP's mean charges of an element differed by 0.01 e in the median, and by about 0.3 e at most, in perchlorates, where our DFT code's match a calculation with all the electrons."}, "notes": ["A Bader charge is not an oxidation state: in a salt it's usually smaller, and in an alloy it also counts how the atoms share the space.", "Our own script averages the atoms' charges, and gives any maximum of the density on a bond between two like atoms of a non-metal or metalloid to those atoms.", "The remaining notes are on the crystal's structure and ground state.", "The gap of a halide in r²SCAN+rVV10 is typically 25 to 35% too narrow, by our tests."], "values": {"mean_charges_e": {"Cs": 0.86, "Cl": -0.85, "F": -0.89}, "mean_basin_volumes_Å3": {"Cs": 39.2, "Cl": 38.9, "F": 20.5}}, "structure": {"cell": {"a": 8.288, "b": 14.347, "c": 8.253, "beta": 109.76}, "sites": [["Cs", "4i", 0.2763, 0, 0.7367], ["Cs", "8j", 0.2303, 0.3465, 0.7332], ["Cl", "2a", 0, 0, 0], ["Cl", "4g", 0, 0.3233, 0], ["Cl", "4h", 0, 0.1639, 0.5], ["F", "2d", 0, 0.5, 0.5]], "relaxed_in": "r²SCAN+rVV10", "starting_structure": "a calculated one from the Alexandria database"}, "ground_state": {"method": "r²SCAN+rVV10", "program": "our DFT code", "energy_above_hull_meV_per_atom": 54, "magnetic_order": "none"}, "notes_on_the_results": {"notes": ["The basins leave out 3% of the cell, where the density is under 0.001 electrons per bohr³."]}, "run_times": {"this_property": ["Our DFT code, r²SCAN+rVV10 single point with Bader charges (12 atoms, 100 k-points): 17 s on 16 vCPUs (Intel Xeon)."]}}